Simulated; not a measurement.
{"formula": "K2MgPd3F12", "space_group": "C2/m", "property": "Bader charges", "method": {"name": "r²SCAN, with Bader's analysis of the density", "program": "our DFT code", "known_error": "In our tests on over 100 crystals, our DFT code's and VASP's mean charges of an element differed by 0.01 e in the median, and by about 0.3 e at most, in perchlorates, where our DFT code's match a calculation with all the electrons."}, "notes": ["Sites are numbered by element in the order of the structure's list, and are given only where an element's atoms differ by 0.05 e or more.", "A Bader charge is not an oxidation state: in a salt it's usually smaller, and in an alloy it also counts how the atoms share the space.", "Our own script averages the atoms' charges, and gives any maximum of the density on a bond between two like atoms of a non-metal or metalloid to those atoms.", "Electrons between the atoms, as in an electride, count as an atom's unless the density has a maximum there.", "The remaining notes are on the crystal's structure and ground state.", "Without a U, r²SCAN can turn an insulating oxide or halide with moments into a metal.", "r²SCAN can give a metal moments that are too large, or that the real one lacks, and can choose the wrong order."], "caution": "The crystal's structure or ground state is in some doubt; see the notes after the results.", "structure": {"cell": {"a": 12.742, "b": 7.479, "c": 7.426, "beta": 121.97}, "sites": [["K", "4i", 0.328, 0, 0.6686], ["Mg", "2a", 0, 0, 0], ["Pd", "2c", 0, 0, 0.5], ["Pd", "4e", 0.25, 0.25, 0], ["F", "4i", 0.0577, 0, 0.3071], ["F", "4i", 0.3244, 0, 0.0578], ["F", "8j", 0.1224, 0.1914, 0.0779], ["F", "8j", 0.137, 0.1891, 0.6667]], "relaxed_in": "r²SCAN", "starting_structure": "a calculated one from the Alexandria database"}, "values": {"mean_charges_e": {"K": 0.94, "Mg": 1.8, "Pd": 1.52, "F": -0.69}, "charges_of_unlike_sites_e": {"Pd1": 1.61, "Pd2": 1.48, "F1": -0.69, "F2": -0.62, "F3": -0.75, "F4": -0.66}, "mean_basin_volumes_Å3": {"K": 22.3, "Mg": 4.4, "Pd": 13.0, "F": 15.3}}, "ground_state": {"method": "r²SCAN", "program": "our DFT code", "energy_above_hull_meV_per_atom": 73, "magnetic_order": "antiferromagnetic", "kind_of_order_is_decided_in_this_method": false}, "notes_on_the_results": {"notes": ["The basins leave out 9% of the cell, where the density is under 0.001 electrons per bohr³.", "The remaining notes are on the crystal's structure and ground state.", "The crystal's relaxation began in space group R-3m with 18 atoms in the primitive cell, and didn't keep that symmetry.", "The magnetic order is undecided, since the lowest states are too close to rank with confidence.", "Against the structure on which the magnetic orders were first compared, the lowest one's relaxation strains the crystal by up to 3.2% and shifts atoms by up to 0.13 Å."]}, "run_times": {"this_property": ["Our DFT code, r²SCAN single point with Bader charges (36 atoms, 200 k-points, spin-polarised): 2.2 min on 16 vCPUs (Intel Xeon)."]}}